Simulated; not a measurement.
{"stack_from_the_bottom_up": "W(110) | about 3 N atoms per nm² | W(110)", "subject": "The electrical resistance and the adhesion of a join that holds foreign atoms, such as an etch, a precursor or the air leaves, as at the floor of a via in a chip's wiring.", "series": ["Conductors on both sides of about 3 N atoms per nm² (what changes is the conductor)", "N between two crystals of W(110) (what changes is its amount)", "About 3 foreign atoms per nm² between two crystals of W(110) (what changes is their element)"], "method": {"structure": "Plane-wave PAW r²SCAN in our DFT code, at 0 K, with a smooth cutoff centred on 510 eV and no spin–orbit coupling. The slab has 81 atoms and 57 Å², with vacuum beyond it and a dipole correction. Its crystals share one plane lattice, at which each bulk was relaxed along the normal. Each lead's outer planes keep that bulk's spacing, and the upper ones move as one block. The rest was relaxed with 14 k-points in the plane and 0.2 eV of Gaussian smearing, without spin.", "search": "The learned potentials PET-MAD-XS and PET-MAD proposed forms, in 1,125 relaxations and short anneals. Those varied each crystal's translation and twin, the foreign atoms' places, and the number of each lead's atoms at its face (by whole formula units), which come from or go to its bulk. 3 of 4 independent searches ended within 0.01 J/m² of PET-MAD's lowest. r²SCAN relaxed 12 forms, and the lowest that kept both leads' crystals whole is given, whose start PET-MAD had put 0.06 J/m² over its own. The faces, their orientation and the repeat were chosen, and the foreign atoms were kept at the join and from forming a gas's molecules, so their loss wasn't tried.", "resistance": "Landauer transmission at zero bias between two semi-infinite perfect crystals, from plane-wave PAW DFT in our DFT code, in r²SCAN, PBEsol, LAK (the meta-GGA of Lebeda, Aschebrock and Kümmel) and PBEsol+SOC (with spin–orbit coupling), all on one structure. The junction's potential comes from a slab of 161 atoms, with about 15 Å or more of each crystal, k-points that span 38 Å or more, a Gaussian smearing of 0.1 eV and no search for lower electronic states. Each crystal's potential comes from a bulk run of its own. The plane waves fade out smoothly around 510 eV in r²SCAN, 480 eV in PBEsol, 570 eV in LAK and 480 eV in PBEsol+SOC. The conductance per area, G, is averaged over the electrons' energies at 300 K, with the atoms at rest, and is summed over 100 inequivalent k-points in r²SCAN, on a fixed mesh of 14×14. With G₁ and G₂ the perfect crystals' ballistic conductances, the specific resistance is 1/G − (1/G₁ + 1/G₂)/2, a formula that takes the arriving electrons' directions to be randomised. 1 fΩ m² is 10⁻¹⁵ Ω m².", "adhesion": "The work of separation is the least that was found for a cut at the join, with the foreign atoms free to take any place on either face, so a fast crack may need more. The leads' atoms only relax after each such move, though that can rebuild a face. None comes from or goes to the bulk on parting, so the faces keep any vacancies of the join. The potentials relaxed 868 partings, and r²SCAN their best 6. Those came from two independent searches, whose works differed by 0.04 J/m² (0.7%). They tried other places for the foreign atoms only in cuts that ran among them or within about a plane of the nearest, though then from any depth, and only relaxed the other cuts. Each half keeps the stack's plane lattice, and was shaken and relaxed by r²SCAN, with no other search for reconstructions. The energies are single points with 30 k-points and 0.15 eV of smearing, extrapolated to none, each with a search for lower electronic states, which tries other magnetic orders in r²SCAN only. PBEsol and RPBE use r²SCAN's structures, scaled evenly to their own mean volume of the two leads."}, "checks_and_errors": {"resistance": "This method missed its lab check. On sharp joins of 27 pairs of elemental metals, the main method differed from the resistances measured in cold, mostly sputtered multilayers by a factor of 1.8 on average, with 16 too high, and several off by over threefold. A magnet counted by a quarter of the sum of its two spins' resistances. Without the 4 pairs that mix most in those samples the mean factor was 1.6. Where two pairs' measurements differ by over 75%, it ordered them rightly 83% of the time. Through a layer of h-BN it was many orders of magnitude under the one measurement, whose transferred sheet may not have been in clean contact. We found no usable measurement for a conducting liner, a residue or a compound's join. As a second code, SIESTA with TBtrans repeated 88 of our smaller junctions in PBEsol, on the same structures and by the same formula. Of those, 53 had a liner or residue, and 81 were drawn at random. It gave no result on 2 more. It hadn't finished 2 more. Our DFT code's whole resistance differed from SIESTA's by a median 1.9%, and by at most 17%.", "adhesion": "Works of adhesion missed our lab check, on 12 similar pairs, nearly all with Cu. Clean cells at 0 K differed from the measurements, most of which were made hot, by 99% of their size on average (10 too high).", "our_tests_of_these_stacks": "In 12 stacks, longer leads with refined k-points moved the resistance by under 4%, but by 9% through graphene. In eight, denser k-points moved the work by under 1%. The structure is far less sure. Nearly tied forms have differed twofold in resistance. In ten such joins a repeat of 1.6 to 2 times the area, with nearly the same amount, changed the resistance by a median 11% and by up to 33%. It changed the work by a median 11% and by up to 43%, except that the weakest join's doubled. Those changes include any misses of the searches. In 12 drawn at random, a search of twice the effort from another seed ended over 0.01 J/m² lower twice and higher twice, by up to 0.09 J/m² (about 4% of a typical work). ", "limits": "A join with foreign atoms is in the lowest form that was found with the conductors' faces free to rearrange, and not as a process would leave it. Leads of one conductor are aligned or twinned, so their clean join has no ordinary grain boundary and little or no resistance, whereas two conductors' has its own. The repeat is too small for wide islands. Semilocal functionals can make an oxide or a halide conduct too well."}, "layers_in_r²SCAN": {"lower W": {"crystal": "bcc", "surface_cells": 8, "principal_strains_in_the_plane_percent": [0.0, 0.0], "strain_along_the_normal_percent": 0.0}, "N": {"atoms": {"N": 2}, "atoms_per_nm2": 3.5, "range_of_their_heights_A": 1.95}, "upper W": {"crystal": "bcc", "surface_cells": 8, "principal_strains_in_the_plane_percent": [0.0, 0.0], "strain_along_the_normal_percent": 0.0, "least_angle_between_its_closest_rows_and_those_of_the_crystal_below_deg": 0}, "the_conductor's_atoms_at_the_join_beyond_two_perfect_faces": -1}, "resistance": {"by_method": {"r²SCAN": {"specific_resistance_fOhm_m2": 0.693, "conductance_per_fOhm_m2": 0.515, "perfect_crystal's_ballistic_conductance_per_fOhm_m2": 0.801, "percent_of_channels_reflected": 35.7, "change_in_the_resistance_on_every_other_k_point_percent": -1.4}, "PBEsol": {"specific_resistance_fOhm_m2": 0.62, "conductance_per_fOhm_m2": 0.5734, "perfect_crystal's_ballistic_conductance_per_fOhm_m2": 0.89, "percent_of_channels_reflected": 35.6, "change_in_the_resistance_on_every_other_k_point_percent": -1.5}, "LAK": {"specific_resistance_fOhm_m2": 0.78, "conductance_per_fOhm_m2": 0.4513, "perfect_crystal's_ballistic_conductance_per_fOhm_m2": 0.697, "percent_of_channels_reflected": 35.2, "change_in_the_resistance_on_every_other_k_point_percent": 3.8}, "PBEsol+SOC": {"specific_resistance_fOhm_m2": 0.797, "conductance_per_fOhm_m2": 0.4678, "perfect_crystal's_ballistic_conductance_per_fOhm_m2": 0.746, "percent_of_channels_reflected": 37.3, "change_in_the_resistance_on_every_other_k_point_percent": -0.7}}, "range_across_methods_as_percent_of_their_mean": 24.5, "what_it_adds_to_a_via_of_10_by_10_nm_in_r²SCAN_ohm": 6.93}, "adhesion": {"the weakest cut": {"work_of_separation_J_m2": {"r²SCAN": 5.67, "PBEsol": 5.9, "RPBE": 4.85}, "N_atoms_on_each_half": {"lower": 0, "upper": 2}, "outer_layers_of_each_relaxed_half_ending_at_its_face": {"lower": "8 W / 8 W", "upper": "8 W / 7 W / 2 N"}, "work_functions_of_the_parted_faces_in_r²SCAN_eV": {"lower half": 4.89, "upper half": 4.91}}}, "other_low_forms": [{"r²SCAN_energy_over_the_given_form_J_m2": 0.05, "r²SCAN_specific_resistance_fOhm_m2": 0.584}], "with_copper_for_comparison": {"Cu(111) | about 3 N atoms per nm² | Cu(111)": {"specific_resistance_fOhm_m2": {"r²SCAN": 0.542, "PBEsol": 0.532, "LAK": 0.56}, "work_of_separation_J_m2": {"r²SCAN": 2.88, "PBEsol": 3.02, "RPBE": 1.98}}}, "bonds_and_charges_in_r²SCAN": {"N": {"its_atoms": {"N": {"atoms": 2, "mean_bader_charge_e": -1.5}}, "their_neighbours": {"N-N": {"shortest_A": 2.79}, "N-W": {"shortest_A": 2.04, "within_2.59_A": {"for_each_atom": 5.0, "mean_A": 2.12}}}, "the_leads'_atoms_within_its_range_of_heights": {"W": {"atoms": 7, "mean_bader_charge_e": 0.18}}, "the_leads'_atoms_that_it_touches_beyond_that_range": {"W": {"atoms": 6, "mean_bader_charge_e": 0.29}}}, "the leads' deeper relaxed planes": {"lower W": {"W": {"atoms": 13, "mean_bader_charge_e": 0.0}}, "upper W": {"W": {"atoms": 16, "mean_bader_charge_e": 0.01}}}, "net_bader_charge_e_per_nm2": {"N": -5.3}}, "notes": ["From the bottom up, the repeat's layers of atoms around the N are 8 W / 8 W / 1 N / 7 W / 1 N / 8 W / 8 W, with 2.2, 1.3, 1.0, 1.0, 1.3 and 2.2 Å between their mean heights. The plane there that the fewest bonds between the leads' atoms cross has 97% as many as in the lower crystal, counting a bond as fading from 2.83 to 3.16 Å."], "structure": {"about": "The relaxed slab. Its first 16 atoms and its next 16 are perfect crystal, which the lower and the upper lead continue.", "cell_A": [[7.7624, 0.0, 0.0], [2.5875, 7.3185, 0.0], [0.0, 0.0, 34.0]], "atoms_A": [["W", 5.175, 3.659, 8.741], ["W", 5.175, 6.404, 8.741], ["W", 2.587, 1.83, 8.741], ["W", 2.587, 4.574, 8.741], ["W", 0.0, 0.0, 8.741], ["W", 7.762, 2.744, 8.741], ["W", 7.762, 5.489, 8.741], ["W", 5.175, 0.915, 8.741], ["W", 6.469, 4.574, 6.5], ["W", 3.881, 0.0, 6.5], ["W", 3.881, 2.744, 6.5], ["W", 3.881, 5.489, 6.5], ["W", 1.294, 0.915, 6.5], ["W", 1.294, 3.659, 6.5], ["W", 9.056, 6.404, 6.5], ["W", 6.469, 1.83, 6.5], ["W", 1.407, 0.765, 24.435], ["W", 1.407, 3.51, 24.435], ["W", 9.169, 6.254, 24.435], ["W", 6.582, 1.68, 24.435], ["W", 6.582, 4.425, 24.435], ["W", 6.582, 7.169, 24.435], ["W", 3.994, 2.595, 24.435], ["W", 3.994, 5.339, 24.435], ["W", 2.701, 7.169, 26.676], ["W", 7.876, 2.595, 26.676], ["W", 7.876, 5.339, 26.676], ["W", 5.288, 0.765, 26.676], ["W", 5.288, 3.51, 26.676], ["W", 5.288, 6.254, 26.676], ["W", 2.701, 1.68, 26.676], ["W", 2.701, 4.425, 26.676], ["W", 3.978, 5.445, 15.47], ["W", 1.351, 0.946, 15.483], ["W", 9.11, 6.226, 15.457], ["W", 6.482, 1.729, 15.467], ["W", 6.524, 7.245, 15.468], ["W", 3.839, 2.703, 15.481], ["W", 2.632, 4.405, 17.625], ["W", 2.621, 1.786, 13.205], ["W", 2.548, 4.522, 13.309], ["W", 2.606, 7.297, 13.243], ["W", 7.826, 2.766, 13.308], ["W", 7.695, 5.585, 13.065], ["W", 5.2, 0.919, 13.229], ["W", 5.191, 3.638, 13.241], ["W", 5.165, 6.383, 13.231], ["W", 3.884, 2.748, 10.994], ["W", 3.876, 5.477, 10.997], ["W", 1.291, 0.914, 10.995], ["W", 1.297, 3.656, 10.993], ["W", 9.07, 6.408, 10.973], ["W", 6.484, 1.831, 10.997], ["W", 6.46, 4.563, 10.973], ["W", 3.87, 0.017, 10.96], ["W", 6.622, 4.468, 15.459], ["W", 5.261, 6.251, 17.704], ["W", 2.767, 1.584, 17.869], ["W", 5.267, 3.533, 17.69], ["W", 2.682, 7.195, 17.688], ["W", 7.914, 2.652, 17.624], ["W", 7.842, 5.384, 17.729], ["W", 5.297, 0.787, 17.703], ["W", 4.003, 2.607, 19.965], ["W", 3.977, 5.339, 19.941], ["W", 1.391, 0.761, 19.965], ["W", 1.403, 3.514, 19.944], ["W", 9.171, 6.257, 19.942], ["W", 6.586, 1.695, 19.94], ["W", 6.578, 4.423, 19.943], ["W", 6.592, 7.153, 19.978], ["W", 2.701, 1.68, 22.195], ["W", 2.698, 4.426, 22.189], ["W", 2.694, 7.169, 22.192], ["W", 7.874, 2.598, 22.189], ["W", 7.877, 5.336, 22.192], ["W", 5.29, 0.766, 22.189], ["W", 5.289, 3.515, 22.192], ["W", 5.286, 6.253, 22.188], ["N", 8.534, 4.403, 14.493], ["N", 1.925, 2.772, 16.445]]}, "run_times": ["r²SCAN relaxation of a bulk crystal, in our DFT code (1 atoms): 4 s on 8 vCPUs (AMD EPYC).", "r²SCAN relaxation of the bulk crystals on their common plane lattice, in our DFT code (1 atoms): 9 s on 16 vCPUs (AMD EPYC).", "search for the stack's forms with the learned potentials PET-MAD-XS and PET-MAD, 4 runs (81 to 82 atoms): 757 to 3,676 s each on 16 vCPUs (AMD EPYC, Intel Xeon).", "r²SCAN relaxation of the stack, in our DFT code, 12 runs (80 to 82 atoms): 17 to 24 s each on one H200.", "r²SCAN single point of a strained bulk crystal, in our DFT code (1 atoms): 14 s on 16 vCPUs (AMD EPYC).", "r²SCAN single point, in our DFT code, 3 runs (49 to 81 atoms): 22 to 37 s each on one H200.", "search for the weakest cut with the learned potentials PET-MAD-XS and PET-MAD, 2 runs (81 atoms): 102 to 125 s each on 16 vCPUs (AMD EPYC, Intel Xeon).", "r²SCAN relaxation of one of the parted halves, in our DFT code, 10 runs (40 to 49 atoms): 8 to 12 s each on one H200.", "r²SCAN relaxation of one of the parted halves, in our DFT code, 2 runs (32 atoms): 58 to 71 s each on 16 vCPUs (AMD EPYC).", "r²SCAN single point, in our DFT code (32 atoms): 539 s on 16 vCPUs (AMD EPYC).", "PBEsol relaxation of a bulk crystal, in our DFT code (1 atoms): 8 s on 16 vCPUs (AMD EPYC).", "PBEsol single point, in our DFT code (32 atoms): 212 s on 16 vCPUs (AMD EPYC).", "RPBE relaxation of a bulk crystal, in our DFT code (1 atoms): 7 s on 16 vCPUs (AMD EPYC).", "RPBE single point, in our DFT code (32 atoms): 251 s on 16 vCPUs (AMD EPYC).", "PBEsol single point, in our DFT code, 2 runs (49 to 81 atoms): 14 to 23 s each on one H200.", "RPBE single point, in our DFT code, 2 runs (49 to 81 atoms): 16 to 21 s each on one H200.", "r²SCAN transmission in our DFT code, 2 runs (161 atoms): 78 to 83 s each on one H200.", "PBEsol transmission in our DFT code (161 atoms): 68 s on one H200.", "LAK transmission in our DFT code (161 atoms): 85 s on one H200.", "PBEsol+SOC transmission in our DFT code (161 atoms): 345 s on one H200."]}